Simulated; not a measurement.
{"formula": "BaMnF6", "space_group": "Fm-3m", "property": "band gap", "method": {"name": "HSE06, without phonons or spin–orbit coupling", "program": "dft", "known_error": "In our tests on 44 magnetic insulators of 3d metals, HSE06 missed the measured gap, mostly an edge of absorption, by 0.7 eV on average, and was usually too wide."}, "notes": ["Whether the gap is direct is judged in the zone of the magnetic cell, which is twice as large as the crystal's primitive cell and folds its bands.", "Excitations within a partly filled d shell can absorb light far below this gap.", "The remaining notes are on the crystal's structure and ground state.", "r²SCAN+U can choose the wrong magnetic order, or give one to a crystal that really has none."], "caution": "The crystal's structure or ground state is in some doubt; see the notes after the results.", "values": {"band_gap_eV": 5.81, "gap_type": "direct", "least_direct_gap_eV": 5.81, "sizes_of_the_largest_moments_within_atomic_spheres_μB": {"Mn": 2.53}}, "structure": {"cell": {"a": 8.78}, "sites": [["Ba", "4a", 0, 0, 0], ["Mn", "4b", 0.5, 0.5, 0.5], ["F", "24e", 0.2939, 0, 0]], "relaxed_in": "r²SCAN+U (U = 1.7 eV on Mn)", "starting_structure": "a calculated one from the Alexandria database"}, "ground_state": {"method": "r²SCAN+U", "program": "dft", "energy_above_hull_meV_per_atom": 90, "band_gap_eV": 4.16, "magnetic_order": "antiferromagnetic", "kind_of_order_is_decided_in_this_method": false}, "notes_on_the_results": {"notes": ["The remaining notes are on the crystal's structure and ground state.", "The crystal lies 90 meV per atom above another structure of this formula, one built by analogy with a form of BaCrF₆, in space group R-3m.", "The magnetic order is undecided, since the lowest states are too close to rank with confidence.", "The gap depends on the order: in r²SCAN+U and on the same k-points, another state, with a net moment of 3.0 μB per formula unit, has a gap that is 0.19 eV narrower."]}, "run_times": {"this_property": ["HSE06 single point with band energies (16 atoms, 25 k-points, bands at 4 k-points, spin-polarised): 34 s on 16 vCPUs (AMD EPYC)."]}}